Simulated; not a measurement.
{"formula": "Hf3Rh2C2", "space_group": "I4/mmm", "property": "relaxed structure and formation energy", "method": {"name": "r²SCAN", "program": "dft", "known_error": "On alloys and other crystals with few anions or none in our tests, it missed measured formation enthalpies by 0.05 eV per atom and volumes by 1.5% on average. Its competing phases and elements may have used any of our builds. Put on one zero, their energies agreed within 0.13 meV per atom in nine of ten, but about one magnetic run in fifty ended in another state."}, "notes": ["A learned potential took the relaxation's first steps, and DFT finished it. No distortion of lower symmetry was looked for, except any that an order of spins or orbitals brings, so the crystal may be unstable against one.", "The values with spin–orbit coupling rest on a further run, with no atom moved. All the others leave it out.", "The hull is built from a list of measured and predicted phases of these elements, in the same method. Most of those were relaxed by a learned potential and then loosely by DFT, which in a few left the potential's cell as it was.", "In our tests the cohesive energies of 22 transition metals missed by 0.4 eV per atom on average, and a compound carries its elements' errors in proportion.", "The states at the Fermi level are averaged over about 0.1 eV.", "A label such as Hf1 counts that element's sites, in the structure's order.", "The formation energy is relative to hcp Hf, fcc Rh and graphite.", "Our list of phases has no other structure of this formula, so none was compared."], "values": {"formation_energy_eV_per_atom": -0.97, "energy_above_hull_meV_per_atom": 34, "cohesive_energy_eV_per_atom": 7.43, "band_gap_eV": 0.0, "states_at_fermi_level_per_eV_per_atom": 0.19, "unenhanced_sommerfeld_coefficient_mJ_per_K2_per_mol_of_atoms": 0.44, "density_g_per_cm3": 12.83, "volume_Å3_per_atom": 14.15, "magnetic_order": "none", "formation_energy_with_spin_orbit_eV_per_atom": -0.972, "band_gap_with_spin_orbit_eV": 0.0, "states_at_fermi_level_with_spin_orbit_per_eV_per_atom": 0.19, "dimensions_of_bonding": 3, "is_polar": false, "nearest_neighbours_Å": {"Rh–C": 2.1, "Hf–C": 2.22, "Hf–Rh": 2.74}, "neighbours": {"Hf1": "8 Rh at 2.74 Å and 6 Hf (4 at 3.25 and 2 at 3.55 Å)", "Hf2": "5 C (1 at 2.22 and 4 at 2.30 Å), 4 Rh at 3.09 Å and 9 Hf (4 at 3.22, 4 at 3.25 and 1 at 3.55 Å)", "Rh": "1 C at 2.10 Å, 8 Hf (4 at 2.74 and 4 at 3.09 Å) and 1 Rh at 2.96 Å", "C": "1 Rh at 2.10 Å and 5 Hf (1 at 2.22 and 4 at 2.30 Å) [CRhHf₅ octahedron]"}, "lowest_mixture_of_other_formulas": [{"formula": "HfC", "space_group": "Fm-3m", "share_of_atoms": 0.549, "formation_energy_eV_per_atom": -1.086, "structure_is_from": "the Materials Project"}, {"formula": "Hf3Rh5", "space_group": "Pbam", "share_of_atoms": 0.352, "formation_energy_eV_per_atom": -0.945, "structure_is_from": "the Materials Project"}, {"formula": "Hf2Rh6C", "space_group": "Fm-3m", "share_of_atoms": 0.099, "formation_energy_eV_per_atom": -0.759, "structure_is_by_analogy": true}], "energy_above_that_mixture_meV_per_atom": 34}, "structure": {"cell": {"a": 3.255, "c": 18.705}, "sites": [["Hf", "2a", 0, 0, 0], ["Hf", "4e", 0, 0, 0.1897], ["Rh", "4e", 0, 0, 0.4208], ["C", "4e", 0, 0, 0.3085]], "relaxed_in": "r²SCAN", "before_relaxation": {"source": "a calculated one, made by putting other elements into a structure from the Materials Project or the Crystallography Open Database and relaxing it with the learned potential PET-OMat", "space_group": "I4/mmm", "cell": {"a": 3.272, "c": 18.7}, "sites": [["Hf", "2a", 0, 0, 0], ["Hf", "4e", 0, 0, 0.1896], ["Rh", "4e", 0, 0, 0.4197], ["C", "4e", 0, 0, 0.308]]}}, "notes_on_the_results": {"notes": ["Through its 5 C, Hf2 shares edges with 8 Hf, and corners with 4 Hf (Hf–C–Hf 178°). That count leaves out Rh.", "No lower state came from starting with parallel spins.", "Its electrons could fill whole bands, but these overlap the next by at least 0.83 eV."]}, "run_times": {"relaxation_and_ground_state": ["r²SCAN single point, 5 runs (7 atoms): from 5 s (324 k-points, light settings) to 14 s (324 k-points, spin-polarised, light settings) on 4 vCPUs, summing to 42 s.", "r²SCAN relaxation (7 atoms, 400 k-points, 6 steps): 11 s on 4 vCPUs (AMD EPYC 9R45).", "r²SCAN single point with band energies (7 atoms, 576 k-points, bands at 198 k-points): 13 s on 4 vCPUs (Intel Xeon 6975P-C).", "r²SCAN single point with density of states (7 atoms, 243 k-points, 1,944-point k-mesh for the density of states): 18 s on 4 vCPUs (Intel Xeon Platinum 8375C).", "r²SCAN+SOC single point with density of states (7 atoms, 243 k-points, 1,944-point k-mesh for the density of states): 3 s on one H100 GPU.", "Together these used 5.6 vCPU-minutes and 3 s of an H100."]}}